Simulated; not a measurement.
{"formula": "V5Cr5Ge6", "space_group": "Cm", "property": "plasma frequency and Fermi velocity", "method": {"name": "r²SCAN", "program": "The DFT code and BoltzTraP2 26.3.1", "known_error": "In our tests on 28 metals, its plasma frequencies missed the measured ones by 13% in the median and were mostly too high, most of all in the magnets Fe and FeSn, at 1.7 and 2.6 times the measured."}, "notes": ["BoltzTraP2 interpolated the bands from 684 irreducible k-points. The sums over the Fermi surface are at 300 K, without spin–orbit coupling. The plasma frequency is Drude's, unscreened. All electrons are taken to have one mean free path λ, which isn't calculated. Correlations that make electrons heavier are left out.", "These are the figures of the magnetic order that is given, and can change much with that order.", "The remaining notes are on the crystal's structure and ground state.", "r²SCAN puts the magnetic metals Cr, Fe and Co too low in energy beside many of their compounds, so one that has been made can seem unstable, most of all where that element is among its competing phases.", "r²SCAN can give a metal moments that are too large, or that the real one lacks, and can choose the wrong order."], "values": {"plasma_frequency_eV": 1.45, "rms_fermi_velocity_1e5_m_per_s": 1.49, "resistivity_times_mean_free_path_1e-16_ohm_m2": 37.2, "lowest_plasma_frequency_eV": 1.26, "highest_plasma_frequency_eV": 1.65, "resistivity_times_mean_free_path_along_best_axis_1e-16_ohm_m2": 30.8, "resistivity_times_mean_free_path_along_worst_axis_1e-16_ohm_m2": 46.7, "spin_polarisation_of_current_percent": 12}, "structure": {"cell": {"a": 13.693, "b": 4.845, "c": 9.66, "beta": 134.83}, "sites": [["V", "2a", 0, 0, 0], ["V", "2a", 0.1572, 0, 0.7012], ["V", "2a", 0.5009, 0, 0.5488], ["V", "4b", 0.0801, 0.2507, 0.3499], ["Cr", "2a", 0.3147, 0, 0.1695], ["Cr", "2a", 0.3515, 0, 0.7048], ["Cr", "2a", 0.658, 0, 0.1578], ["Cr", "2a", 0.8112, 0, 0.9986], ["Cr", "2a", 0.8508, 0, 0.5391], ["Ge", "2a", 0.243, 0, 0.3531], ["Ge", "2a", 0.4181, 0, 0.0266], ["Ge", "2a", 0.7392, 0, 0.6716], ["Ge", "2a", 0.919, 0, 0.3501], ["Ge", "4b", 0.0821, 0.25, 0.8545]], "relaxed_in": "r²SCAN", "starting_structure": "a calculated one from the Alexandria database"}, "ground_state": {"method": "r²SCAN", "program": "dft", "energy_above_hull_meV_per_atom": 6, "magnetic_order": "ferrimagnetic"}, "notes_on_the_results": {"notes": ["The plasma frequency is 1.65 eV along c, 1.39 along b and 1.26 normal to the bc plane, with a root mean square of 1.45.", "The resistivity times λ is 30.8 × 10⁻¹⁶ Ω m² at 3° from c, 37.4 along b and 46.7 at 3° from the normal to the bc plane, with a harmonic mean of 37.2.", "The mean plasma frequency is 1.08 eV for the majority spin and 0.96 eV for the minority spin, which add in squares. In these sums the two spins have 0.27 and 0.24 states per eV and atom, with root-mean-square velocities of 1.53 and 1.45 × 10⁵ m/s. With one relaxation time, the current's spin polarisation is 12%, in favour of the majority spin."]}, "run_times": {"this_property": ["r²SCAN single point with band energies, 6 runs (16 atoms, 375 k-points, spin-polarised): from 89 s (bands at 248 k-points) to 4.6 min (bands at 320 k-points) on 16 vCPUs, summing to 18 min.", "BoltzTraP2, band interpolation and Boltzmann transport, 3 runs (16 atoms, 15 bands): from 4 s (94 irreducible k-points) to 7 s (684 irreducible k-points) on 4 vCPUs (AMD EPYC), summing to 17 s.", "Together these used 4.7 vCPU-hours."]}}